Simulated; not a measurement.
{"title": "Diffusion of La through RhSi, by Si vacancies", "series": ["Guests in RhSi, on the Si site", "La in silicides, on a non-metal's site"], "method": "Plane-wave PAW DFT in our DFT code, in a neutral periodic cell of the ideal crystal, of fixed size, at 0 K, with no zero-point energy or spin–orbit coupling. The learned potential PET-OMat-S 1.0 proposed starting structures, and gives none of the values. r²SCAN relaxed them with quicker settings: a 2×2×2 k-mesh, a smearing of 0.2 eV, coarser grids, larger cores for a host's late metals, and plane waves that fade out around 390 eV. r²SCAN's energies are single points at those structures, on a 6×6×5 mesh (interpolated from a coarser one) with that cutoff at 450 eV and a search for lower electronic and magnetic states, and are extrapolated from a smearing of 0.1 eV to none. PBEsol, RPBE and optB86b-vdW gave single points on the coarse mesh, with spin only where r²SCAN has moments and with those structures stretched to each one's own lattice, and take r²SCAN's correction for the mesh.", "search": "The potential found 23 forms and tried 128 paths between them. r²SCAN then made 19 relaxations, screened the saddles that could matter by single points, and made 8 climbing-image elastic bands, from bent starts. No saddle's vibrations were calculated. The search allows one vacancy, within 4.9 Å of the guest, and at most one host atom on a wrong site, so it leaves out clusters of vacancies. This is diffusion through the perfect lattice, while in a real film grain boundaries are often much faster.", "definitions": "The migration barrier is the highest saddle of the lowest path found on which the guest can travel without end, over the defect's lowest form. The pair has to travel as a whole, so the vacancy must also get round the guest, or leave it and come back. A binding energy is positive where the two attract. The activation energies are the highest saddle over the lone guest on its site, with and without the cost of making the vacancy, and hold at low temperature while few guests are paired. But where a vacancy costs less than the binding energy, most guests on these sites are paired in equilibrium, so the one with equilibrium vacancies counts from the pair, and equals the migration barrier. Clusters aren't allowed for. A guest that prefers another sort of site has to pay that difference too. A removed host atom goes to a reservoir at either of two limits. Each is where the host meets that pure element (face-centred cubic Rh; diamond-cubic Si) or, if that comes first, where the other element's vacancies cost nothing. Each method has its own limits, which are named as in r²SCAN. These are outer bounds, which ignore antisites, the host's other compounds and any that the guest would form. A relaxation volume is by how much the defect would swell the crystal at a fixed shape (which the bulk modulus also assumes), and directions are on the conventional cell's three axes.", "known_errors": "Against measurements, the main method's activation energies with equilibrium vacancies, taken at a pure element's chemical potential or midway between the two and not at these records' narrower limits, were 51% off on average (2.25 eV, and at worst 101% too high, for Mo in MoSi₂) for 10 cases in TiC, ZrC, NbC, NiAl, MoSi₂, TiSi₂, CoSi₂ and TiN, and 9 were too high. That misses our mark for the values. The other functionals erred alike. The cell's size and the search's limits explain a part. The rest, which wasn't tested, is probably that real samples are off stoichiometry, and diffuse by clusters of defects or along boundaries. So diffusion in a real film may be many decades faster. The barrier wasn't checked apart from the other terms. In tests, a final mesh 1.6 times as dense moved 9 barriers by 0.01 eV on average (0.4% of their size, and 0.03 eV at most), and 21 vacancies' formation energies by 0.03 eV on average (1.4% of their size, and 0.13 eV at most). Cells of twice the size moved 14 barriers by 0.09 eV on average (3.0% of their size, and 0.39 eV at most), and 12 vacancies' formation energies by 0.07 eV on average (2.3% of their size, and 0.29 eV at most). VASP in our DFT code's place moved 7 barriers by 0.01 eV on average (0.3% of their size, and 0.02 eV at most), and 4 vacancies' formation energies by 0.01 eV on average (0.3% of their size, and 0.02 eV at most). The search can miss a lower path or form. Of 53 routes that a test searched again, twice as hard and with other potentials, 4 ended with a saddle or a resting form over 0.1 eV lower, and 2 with one that much higher, by up to 23% of the barrier. Binding energies are less sure in proportion. The denser mesh moved 7 of them by 0.03 eV on average (9% of their size, and 0.06 eV at most), and the larger cells moved 10 by 0.04 eV (10%, and 0.14 eV at most).", "doubts": ["Some of these results are doubtful; see the notes after them."], "host": {"name": "RhSi", "structure": "MnP type", "space_group": "Pnma (62)", "r²SCAN lattice constants, Å": [5.545, 3.092, 6.376], "r²SCAN bulk modulus, GPa": 218, "supercell": "96 sites, at least 11.26 Å from their images", "formation energy, eV per atom": {"r²SCAN": -0.85, "PBEsol": -0.88, "RPBE": -0.79, "optB86b-vdW": -0.78}, "r²SCAN mean Bader charges, e": {"Rh": -0.81, "Si": 0.81}, "r²SCAN chemical potentials, in eV from the pure elements'": {"Rh-rich": {"Rh": 0.0, "Si": -1.69}, "Si-rich": {"Rh": -1.69, "Si": 0.0}}}, "values": {"migration barrier, eV": {"r²SCAN": 2.11, "PBEsol": 2.26, "RPBE": 2.0, "optB86b-vdW": 2.17}, "vacancy's formation energy, eV": {"against pure Si": {"r²SCAN": 3.07, "PBEsol": 3.29, "RPBE": 2.79, "optB86b-vdW": 3.06}, "Rh-rich": {"r²SCAN": 1.38, "PBEsol": 1.52, "RPBE": 1.21, "optB86b-vdW": 1.49}, "Si-rich": {"r²SCAN": 3.07, "PBEsol": 3.29, "RPBE": 2.79, "optB86b-vdW": 3.06}}, "activation energy with equilibrium vacancies, eV": {"Rh-rich": {"r²SCAN": 2.11, "PBEsol": 2.26, "RPBE": 2.0, "optB86b-vdW": 2.17}, "Si-rich": {"r²SCAN": 3.14, "PBEsol": 3.53, "RPBE": 2.91, "optB86b-vdW": 3.24}}, "binding energy of the lowest pair, eV": {"r²SCAN": 2.04, "PBEsol": 2.02, "RPBE": 1.88, "optB86b-vdW": 1.98}, "activation energy at a fixed concentration of vacancies, eV": {"r²SCAN": 0.07, "PBEsol": 0.24, "RPBE": 0.11, "optB86b-vdW": 0.18}, "r²SCAN binding energy of a pair 4.83 Å apart, partly with the quicker settings, eV": 0.41, "the path's highest hop that moves the guest": {"in which": "an atom of Si moves 3.7 Å and the guest moves 1.6 Å", "its top over the lowest pair, eV": {"r²SCAN": 2.11, "PBEsol": 2.26, "RPBE": 2.0, "optB86b-vdW": 2.17}}, "directions": "That barrier is for travel along [0 1 0] or any equivalent. A vacancy that goes further than 4.9 Å from the guest wasn't tried, and might open more directions at that barrier.", "migration barrier in all three dimensions (an upper bound), eV": {"r²SCAN": 2.76, "PBEsol": 3.01, "RPBE": 2.58, "optB86b-vdW": 2.84}, "agreement": "r²SCAN, PBEsol, RPBE and optB86b-vdW put the migration barrier from 2.00 to 2.26 eV, a spread of 12% of r²SCAN's value."}, "rates": {"about": "Each is log₁₀ of a rate in s⁻¹, as ν exp(−E/kT) with that functional's energy. ν is 3.5 THz, the frequency in a sine-shaped well of the limiting hop's r²SCAN height, length and mass. That leaves out the entropy and the number of equivalent hops, which can add two or more decades, and an error of 0.1 eV is 0.75 decades at 400 °C.", "one pair's passages over the highest saddle": {"100 °C": {"r²SCAN": -16.0, "PBEsol": -18.0, "RPBE": -14.4, "optB86b-vdW": -16.8}, "400 °C": {"r²SCAN": -3.3, "PBEsol": -4.4, "RPBE": -2.4, "optB86b-vdW": -3.7}, "800 °C": {"r²SCAN": 2.6, "PBEsol": 1.9, "RPBE": 3.2, "optB86b-vdW": 2.4}}}, "the lowest form, in r²SCAN": {"form": "The guest lies off the sites, 0.95 Å from the nearest. Empty or shared sites: Si (1.0 Å from the guest), Rh (1.5 Å from the guest), Si (3.9 Å from the guest). An atom of Rh (3.2 Å from the guest) lies off the sites, 2.29 Å from an atom of Si.", "guest's nearest atoms' distances, Å": {"Rh": [2.63, 2.68, 2.68, 3.18, 3.2, 3.2, 3.41, 3.41], "Si": [3.14, 3.14, 3.19, 3.2, 3.26, 3.26, 3.26, 3.26]}, "guest's Bader charge, e": 1.44, "guest's Bader volume, Å³": 18.1, "guest's moment, μB": 0.0, "relaxation volume, Å³": 10.0, "atoms around the guest (x y z from it, Å)": "Rh -1.88 0.00 -1.84; Rh 1.06 -1.86 1.61; Rh 1.06 1.86 1.61; Si -0.07 1.59 -2.71; Si -0.07 -1.59 -2.71; Rh 1.57 0.00 -2.76; Si -2.82 1.50 -0.11; Si -2.82 -1.50 -0.11; Rh -1.80 1.56 2.14; Rh -1.80 -1.56 2.14; Si 2.82 -1.63 -0.10; Si 2.82 1.63 -0.10; Si -0.77 3.11 0.60; Si -0.77 -3.11 0.60; Rh 1.03 3.07 -1.06; Rh 1.03 -3.07 -1.06"}, "the highest saddle, in r²SCAN": {"on a hop in which": "an atom of Si moves 3.7 Å and the guest moves 1.6 Å", "guest's nearest atoms' distances, Å": {"Rh": [2.51, 2.56, 2.74, 2.77, 2.87, 3.12], "Si": [2.9, 2.92, 3.03]}, "guest's Bader charge, e": 1.28, "guest's Bader volume, Å³": 17.7, "guest's moment, μB": 0.0, "relaxation volume, Å³": 16.5, "atoms around the guest (x y z from it, Å)": "Rh -0.72 -1.42 1.94; Rh -0.78 0.74 -2.32; Rh 2.09 0.58 -1.67; Rh 2.09 -1.38 1.17; Rh -0.80 2.14 1.73; Si 0.32 -2.88 0.14; Si -1.84 2.20 -0.56; Si -2.25 -1.02 -1.76; Rh 2.04 2.08 1.09; Si 1.03 -1.08 -3.07; Rh -0.70 -2.72 -2.08"}, "path": {"about": "Energies here are r²SCAN's with the quicker settings, over form A, which is the lowest with the final ones. These hops can be repeated without end, and each round advances the guest by 1.55 Å along [0 1 0] on average.", "forms": {"A": {"energy, eV": 0.0, "form": "The guest lies off the sites, 0.95 Å from the nearest. Empty or shared sites: Si (1.0 Å from the guest), Rh (1.5 Å from the guest), Si (3.9 Å from the guest). An atom of Rh (3.2 Å from the guest) lies off the sites, 2.29 Å from an atom of Si."}, "B": {"energy, eV": 0.23, "form": "The guest lies off the sites, 1.33 Å from the nearest. Empty sites: Si (1.3 Å from the guest), Si (1.3 Å from the guest)."}, "C": {"energy, eV": 1.49, "form": "The guest is on a site of Si, 0.34 Å from its centre. Empty site: Si (5.0 Å from the guest)."}}, "hops": [{"from": "B", "to": "C", "in which": "an atom of Si moves 3.7 Å and the guest moves 1.6 Å", "top, eV": 2.11}, {"from": "C", "to": "B", "in which": "an atom of Si moves 3.7 Å and the guest moves 1.6 Å", "top, eV": 2.11}]}, "notes_on_the_results": {"doubts": ["In r²SCAN the guest and a vacancy on the Si sites still attract by 0.41 eV when 4.83 Å apart. If that comes from the cell's size, that site's solution, binding and activation energies are off by up to as much.", "The host's atoms are arranged otherwise in the lowest pair than round the lone vacancy. The other methods take r²SCAN's choice for each, which may itself make their binding energies differ."]}, "run_times": ["r²SCAN relaxation of the perfect supercell, in our DFT code (96 atoms): 36 s on 16 vCPUs (AMD EPYC).", "r²SCAN single points at the full cutoff, on the fine mesh with a search for lower electronic states, and on the coarse mesh, in our DFT code, 8 runs (95 to 96 atoms): 30 to 65 s each on one H100.", "single points in PBEsol, RPBE, optB86b-vdW, in our DFT code, 4 runs (95 to 96 atoms): 8 to 27 s each on one H100.", "relaxations of a reference crystal or molecule in each functional, in our DFT code, 8 runs (1 to 8 atoms): 6 to 69 s each on 8 vCPUs (AMD EPYC).", "a search for forms and paths with the learned potential PET-OMat-S 1.0, which only proposes structures (95 atoms): 1,674 s on 8 vCPUs (AMD EPYC).", "a stretch of the search for the lowest path, which is many r²SCAN relaxations and elastic bands, in our DFT code (95 atoms): 179 s on one H100.", "a search for single sites' forms with the learned potential PET-OMat-S 1.0, which only proposes structures, 2 runs (95 to 96 atoms): 65 to 235 s each on 4 vCPUs (AMD EPYC).", "r²SCAN relaxations of one site, in our DFT code, 2 runs (95 to 96 atoms): 65 to 111 s each on 8 vCPUs (AMD EPYC, AMD EPYC 9755)."]}